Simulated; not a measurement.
{"series": "Grain boundaries in MgO (rock salt): symmetric tilt about [001]", "what_changes": "the tilt angle, which is 0° on (100)", "about": "These values are gathered from the members' own records, and the series may have further members that aren't given here. A pair of members is compared in the methods that have both. The methods disagree on it if two put it in opposite orders, each by more than any stated margin, and it's otherwise too close to tell if one is within that margin. Signs are counted likewise. A percentage is null where the mean size is within the margin. Agreement between methods doesn't show that they're right.", "quantities": [{"quantity": "the boundary's energy, in J/m²", "methods_and_checks": ["DFT at 0 K in the DFT code, on the lowest form that a search with potentials found, but for any that was set aside. r²SCAN relaxed it, and HSE06 and PBEsol are single points, scaled to their own bulk volumes. The boundary has the crystal's own composition. The parted faces keep the boundary's repeat, with no larger reconstruction, and may keep part of the boundary. A larger repeat or a further search may find a weaker cut. Too few measurements could be compared to pass or fail our energies of oxides' boundaries. The mean error of r²SCAN was 0.83 J/m² for 2 loosely measured polycrystals, MgO and Al₂O₃ (45% of their size). Two or three ordered boundaries stood for each."], "members": [{"member": "18.9°, Σ37 (610)[001] symmetric tilt boundary", "r²SCAN": 1.642, "HSE06": 1.544, "PBEsol": 1.549}, {"member": "22.6°, Σ13 (510)[001] symmetric tilt boundary", "r²SCAN": 1.696, "HSE06": 1.587, "PBEsol": 1.601}, {"member": "28.1°, Σ17 (410)[001] symmetric tilt boundary", "r²SCAN": 1.73, "HSE06": 1.618, "PBEsol": 1.635}, {"member": "36.9°, Σ5 (310)[001] symmetric tilt boundary", "r²SCAN": 1.704, "HSE06": 1.581, "PBEsol": 1.617}, {"member": "53.1°, Σ5 (210)[001] symmetric tilt boundary", "r²SCAN": 1.555, "HSE06": 1.451, "PBEsol": 1.482}, {"member": "61.9°, Σ17 (530)[001] symmetric tilt boundary", "note": "Few or none of the search's random starts led straight to this form, so a lower one may well exist.", "r²SCAN": 1.91, "HSE06": 1.766, "PBEsol": 1.812}, {"member": "67.4°, Σ13 (320)[001] symmetric tilt boundary", "r²SCAN": 1.803, "HSE06": 1.755, "PBEsol": 1.697}, {"member": "73.7°, Σ25 (430)[001] symmetric tilt boundary", "note": "With all its atoms free, the cleaved cell's thin grains or its second boundary changed, and r²SCAN's work of separation was 0.45 J/m². So the half of it around that boundary was held, which can leave the work a few per cent high. The grains are distorted even in their middles (an atom's neighbours lie up to 0.22 Å from their places), so the two boundaries interact. ", "r²SCAN": 1.55, "HSE06": 1.515, "PBEsol": 1.456}], "agreement": {"margin": 0.02, "all methods": {"on_each_member's_sign": {"agree": 8, "disagree": 0}, "on_each_pair's_order": {"agree": 24, "disagree": 1, "too_close_to_tell": 3}}, "HSE06 against r²SCAN": {"on_each_member's_sign": {"agree": 8, "disagree": 0}, "on_each_pair's_order": {"agree": 25, "disagree": 0, "too_close_to_tell": 3}, "mean_difference": -0.0966, "mean_absolute_difference_as_percent_of_the_mean_size": 5.7, "mean_absolute_difference_in_changes_between_members_as_percent_of_their_mean_size": 29.4}, "PBEsol against r²SCAN": {"on_each_member's_sign": {"agree": 8, "disagree": 0}, "on_each_pair's_order": {"agree": 25, "disagree": 0, "too_close_to_tell": 3}, "mean_difference": -0.0926, "mean_absolute_difference_as_percent_of_the_mean_size": 5.5, "mean_absolute_difference_in_changes_between_members_as_percent_of_their_mean_size": 7.3}}}, {"quantity": "the work of separation, in J/m²", "methods_and_checks": ["DFT at 0 K in the DFT code, on the lowest form that a search with potentials found, but for any that was set aside. r²SCAN relaxed it, and HSE06 and PBEsol are single points, scaled to their own bulk volumes. The boundary has the crystal's own composition. The parted faces keep the boundary's repeat, with no larger reconstruction, and may keep part of the boundary. A larger repeat or a further search may find a weaker cut. Too few measurements could be compared to pass or fail our energies of oxides' boundaries. The mean error of r²SCAN was 0.83 J/m² for 2 loosely measured polycrystals, MgO and Al₂O₃ (45% of their size). Two or three ordered boundaries stood for each."], "members": [{"member": "18.9°, Σ37 (610)[001] symmetric tilt boundary", "r²SCAN": 1.05, "HSE06": 0.92, "PBEsol": 0.97}, {"member": "22.6°, Σ13 (510)[001] symmetric tilt boundary", "r²SCAN": 1.1, "HSE06": 0.97, "PBEsol": 1.01}, {"member": "28.1°, Σ17 (410)[001] symmetric tilt boundary", "r²SCAN": 1.22, "HSE06": 1.09, "PBEsol": 1.13}, {"member": "36.9°, Σ5 (310)[001] symmetric tilt boundary", "r²SCAN": 1.51, "HSE06": 1.39, "PBEsol": 1.39}, {"member": "53.1°, Σ5 (210)[001] symmetric tilt boundary", "r²SCAN": 2.12, "HSE06": 1.98, "PBEsol": 1.96}, {"member": "61.9°, Σ17 (530)[001] symmetric tilt boundary", "note": "Few or none of the search's random starts led straight to this form, so a lower one may well exist.", "r²SCAN": 1.26, "HSE06": 1.13, "PBEsol": 1.15}, {"member": "67.4°, Σ13 (320)[001] symmetric tilt boundary", "r²SCAN": 1.6, "HSE06": 1.38, "PBEsol": 1.49}, {"member": "73.7°, Σ25 (430)[001] symmetric tilt boundary", "note": "With all its atoms free, the cleaved cell's thin grains or its second boundary changed, and r²SCAN's work of separation was 0.45 J/m². So the half of it around that boundary was held, which can leave the work a few per cent high. The grains are distorted even in their middles (an atom's neighbours lie up to 0.22 Å from their places), so the two boundaries interact. ", "r²SCAN": 1.72, "HSE06": 1.47, "PBEsol": 1.6}], "agreement": {"margin": 0.04, "all methods": {"on_each_member's_sign": {"agree": 8, "disagree": 0}, "on_each_pair's_order": {"agree": 25, "disagree": 0, "too_close_to_tell": 3}}, "HSE06 against r²SCAN": {"on_each_member's_sign": {"agree": 8, "disagree": 0}, "on_each_pair's_order": {"agree": 26, "disagree": 0, "too_close_to_tell": 2}, "mean_difference": -0.156, "mean_absolute_difference_as_percent_of_the_mean_size": 10.8, "mean_absolute_difference_in_changes_between_members_as_percent_of_their_mean_size": 11.6}, "PBEsol against r²SCAN": {"on_each_member's_sign": {"agree": 8, "disagree": 0}, "on_each_pair's_order": {"agree": 26, "disagree": 0, "too_close_to_tell": 2}, "mean_difference": -0.11, "mean_absolute_difference_as_percent_of_the_mean_size": 7.6, "mean_absolute_difference_in_changes_between_members_as_percent_of_their_mean_size": 6.7}}}, {"quantity": "the excess volume, in Å³/Å²", "methods_and_checks": ["DFT at 0 K in the DFT code, on the lowest form that a search with potentials found, but for any that was set aside. r²SCAN relaxed it, and HSE06 and PBEsol are single points, scaled to their own bulk volumes. The boundary has the crystal's own composition. The parted faces keep the boundary's repeat, with no larger reconstruction, and may keep part of the boundary. A larger repeat or a further search may find a weaker cut. Too few measurements could be compared to pass or fail our energies of oxides' boundaries. The mean error of r²SCAN was 0.83 J/m² for 2 loosely measured polycrystals, MgO and Al₂O₃ (45% of their size). Two or three ordered boundaries stood for each."], "members": [{"member": "18.9°, Σ37 (610)[001] symmetric tilt boundary", "r²SCAN": 1.15}, {"member": "22.6°, Σ13 (510)[001] symmetric tilt boundary", "r²SCAN": 1.26}, {"member": "28.1°, Σ17 (410)[001] symmetric tilt boundary", "r²SCAN": 1.25}, {"member": "36.9°, Σ5 (310)[001] symmetric tilt boundary", "r²SCAN": 1.29}, {"member": "53.1°, Σ5 (210)[001] symmetric tilt boundary", "r²SCAN": 1.0}, {"member": "61.9°, Σ17 (530)[001] symmetric tilt boundary", "note": "Few or none of the search's random starts led straight to this form, so a lower one may well exist.", "r²SCAN": 1.47}, {"member": "67.4°, Σ13 (320)[001] symmetric tilt boundary", "r²SCAN": 0.51}, {"member": "73.7°, Σ25 (430)[001] symmetric tilt boundary", "note": "With all its atoms free, the cleaved cell's thin grains or its second boundary changed, and r²SCAN's work of separation was 0.45 J/m². So the half of it around that boundary was held, which can leave the work a few per cent high. The grains are distorted even in their middles (an atom's neighbours lie up to 0.22 Å from their places), so the two boundaries interact. ", "r²SCAN": 0.32}]}]}